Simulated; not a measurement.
{"what": "Modifying a surface, as before an etch: added Cl, on bare Ru(10-10)", "coverage": "6 Cl atoms in the cell, which is 6.5 per nm², or 3/4 for each (1×1) cell of the unreconstructed face", "series": "The coverage changes, through 1, 2, 4, 6, 8, 12 and 16 in the cell.", "method": "Plane-wave PAW DFT in our DFT code, with a smooth cutoff centred on 570 eV, a shifted 3×4 mesh, a dipole correction, and Gaussian smearing of 0.2 eV, extrapolated to zero. Slabs and gases were relaxed in r²SCAN+rVV10. RPBE and rev-vdW-DF2 are single points on the r²SCAN+rVV10 structures and lattice, and of those only rev-vdW-DF2 has dispersion. The cell keeps the untreated lattice, so a modified layer can be strained. Energies have no zero-point, thermal or spin–orbit terms, and none is a barrier. Each slab's energy had a search for lower electronic states, spin-polarised ones included. Each gas is the lowest of a few shapes, in each functional's own lowest spin, which needn't be the measured ground state.", "starting_surface": "Ru₆₄, over 91.7 Å². The slab was cut from the bulk crystal, with 8 atomic layers. The lowest 2 are held at the bulk's places.", "search": "Basin hopping with short anneals, on the learned potentials PET-MAD-XS and PET-MAD-S (1.6), which have no spin, tried 7,874 structures, with the added atoms on the surface, in its bonds and beneath it. The lowest structures at a lower coverage (repeated at other sites) and with other added elements were also tried here, first on a learned potential. The surface's own atoms could move, but none was added or lost. A structure didn't count if a molecule had come off, if two like added atoms had bonded, if one lay among the held atoms, or if it stood over 6 Å above the starting top. DFT calculated 16 of them and relaxed 10, with PET-MAD-S choosing the optimiser's steps. The lowest in this cell needn't be the real surface's form, nor one that it can reach.", "known_errors": "This kind's check against measurements passed for structures, and missed for energies and levels. In r²SCAN+rVV10, 25 bond lengths of adatoms on metals, Si and Ge were off by a mean 1.3% (0.03 Å), and the commonest site was right in all 30 layers, though for I on Ni(100) the lowest structure was a rebuilt one, and not the measured overlayer. It overbound H, O, Cl and I on metals by a mean 12% of the bond to the free atom (0.41 eV in 14 cases, against a mark of 8%), and by 28% in the four with a halogen. On those 14, rev-vdW-DF2 erred by 12% and RPBE by 5%. They take the lowest calculated coverage, which can be below the measured one. In r²SCAN+rVV10, eight changes of a work function, ionisation energy or electron affinity were off by a mean 38% (0.51 eV, against a mark of 25%), and 11 of 12 measured signs were right. The largest error was 87% (2.6 eV), for O on diamond, where the search found a rebuilt layer that the real surface needn't have. Against nine measured enthalpies of reactions among main-group gases, the bare electronic energies were off by a mean 2% (0.16 eV) in r²SCAN+rVV10, 8% in RPBE, 5% in rev-vdW-DF2 and 2% in HSE06. Against four of tungsten's fluorides, which also lack spin–orbit coupling, r²SCAN+rVV10 overbound by a mean 7% (0.9 eV). Removal energies haven't been checked against measurements, and aren't etch rates. They can jump by several eV between coverages, with how well the hole heals. Of about 1,600 whose remaining atoms another calculation also reached, a fifth were over 10% lower with the rest in its lowest known form. RPBE's removal energies can be far below the others'. In one test each on Si, TiN and HfO₂, relaxing the slabs in RPBE at its own volume raised them by 1, 5 and 19% (up to 0.65 eV), which closed under a fifth of that difference. A second search, twice as hard and from another seed, ended over 0.05 eV a cell above or below the first in 3 of 78 plain overlayers, and in 33 of 76 rebuilt layers. Those 33 differed by a median 3% of the mean reaction energy (0.04 eV), and four by over 10%. On the same structures and one k-point, VASP differed from our DFT code by a mean 0.7% in both 173 reaction energies (0.01 eV) and 100 removal energies (0.03 eV).", "doubts": ["Some of these results are doubtful; see the notes after them."], "lowest_structure_in_r²SCAN+rVV10": "The added atoms lie on the surface, and break none of its back bonds.", "reaction_energies_eV (negative is downhill)": [{"reaction": "1/2 Cl₂(g) → Cl(surface)", "mean_from_the_starting_surface": {"r²SCAN+rVV10": -2.68, "RPBE": -1.94, "rev-vdW-DF2": -2.46}, "methods_on_its_sign": "they agree", "mean_from_4_to_6_in_the_cell": {"r²SCAN+rVV10": -2.35, "RPBE": -1.37, "rev-vdW-DF2": -2.09}}, {"reaction": "Cl(g) → Cl(surface)", "mean_from_the_starting_surface": {"r²SCAN+rVV10": -3.99, "RPBE": -3.23, "rev-vdW-DF2": -3.87}, "methods_on_its_sign": "they agree"}, {"reaction": "HCl(g) → Cl(surface) + 1/2 H₂(g)", "mean_from_the_starting_surface": {"r²SCAN+rVV10": -1.72, "RPBE": -1.03, "rev-vdW-DF2": -1.6}, "methods_on_its_sign": "they agree"}], "taking_off_an_atom": {"about": "The energy to take one atom of the surface into the gas, alone or with ligands from within 5 Å. PET-MAD-S ranked up to 12 unlike atoms that have enough within that reach, mostly with only their own and the nearest others, and DFT relaxed what the easiest of those left behind. That had no further search, so each value is an upper bound on its reaction's energy in this cell. A lone atom was taken from a modified site. Bonds and moves are net changes, since a like atom can drop into the hole. Only these products were tried.", "from_this_surface": [{"leaves_as": "Ru(g)", "its_unpaired_electrons_in_r²SCAN+rVV10": 4, "energy_eV": {"r²SCAN+rVV10": 7.57, "RPBE": 6.74, "rev-vdW-DF2": 8.03}, "methods_on_the_sign": "they agree", "bonds_cut": {"Ru–Ru": 8, "Ru–Cl": 1}, "net_bonds_gained_by_the_rest": {"Ru–Cl": 1}, "atoms_tried": 4, "largest_move_of_the_rest_Å": 0.83, "doubts": ["Some of these results are doubtful; see the notes after them."], "notes_on_the_results": {"doubts": ["It's magnetic in r²SCAN+rVV10 (9.8 μB over all atoms) but hardly or not at all in RPBE, so that may be r²SCAN's known excess of magnetism.", "In r²SCAN+rVV10 the program warned of: unconfirmed state.", "In RPBE the program warned of: unconfirmed state.", "In rev-vdW-DF2 the program warned of: unconfirmed state."]}}, {"leaves_as": "RuCl₃(g)", "its_unpaired_electrons_in_r²SCAN+rVV10": 3, "energy_eV": {"r²SCAN+rVV10": 8.56, "RPBE": 5.74, "rev-vdW-DF2": 8.36}, "methods_on_the_sign": "they agree", "bonds_cut": {"Ru–Cl": 8, "Ru–Ru": 10}, "net_bonds_gained_by_the_rest": {"Ru–Cl": -2}, "its_ligands": "It had none of its 3 ligands, and took 3 from other atoms.", "atoms_tried": 8, "largest_move_of_the_rest_Å": 3.0, "doubts": ["Some of these results are doubtful; see the notes after them."], "notes_on_the_results": {"doubts": ["It's magnetic in r²SCAN+rVV10 (10.4 μB over all atoms) but hardly or not at all in RPBE, so that may be r²SCAN's known excess of magnetism."]}}, {"leaves_as": "RuCl₄(g)", "its_unpaired_electrons_in_r²SCAN+rVV10": 4, "energy_eV": {"r²SCAN+rVV10": 9.63, "RPBE": 6.25, "rev-vdW-DF2": 9.05}, "methods_on_the_sign": "they agree", "bonds_cut": {"Ru–Cl": 9, "Ru–Ru": 8}, "net_bonds_gained_by_the_rest": {"Ru–Cl": -1}, "its_ligands": "It had 2 of its 4 ligands, and took 2 from other atoms.", "atoms_tried": 6, "largest_move_of_the_rest_Å": 1.21, "doubts": ["Some of these results are doubtful; see the notes after them."], "notes_on_the_results": {"doubts": ["It's magnetic in r²SCAN+rVV10 (13.4 μB over all atoms) but hardly or not at all in RPBE, so that may be r²SCAN's known excess of magnetism.", "In r²SCAN+rVV10 the program warned of: unconfirmed state.", "In RPBE the program warned of: unconfirmed state.", "In rev-vdW-DF2 the program warned of: unconfirmed state."]}}], "from_the_starting_surface": [{"leaves_as": "Ru(g)", "its_unpaired_electrons_in_r²SCAN+rVV10": 4, "energy_eV": {"r²SCAN+rVV10": 7.91, "RPBE": 6.92, "rev-vdW-DF2": 8.22}, "methods_on_the_sign": "they agree", "bonds_cut": {"Ru–Ru": 8}, "atoms_tried": 3, "largest_move_of_the_rest_Å": 0.07, "doubts": ["Some of these results are doubtful; see the notes after them."], "notes_on_the_results": {"doubts": ["It's magnetic in r²SCAN+rVV10 (13.0 μB over all atoms) but hardly or not at all in RPBE, so that may be r²SCAN's known excess of magnetism.", "In r²SCAN+rVV10 the program warned of: unconfirmed state.", "In RPBE the program warned of: unconfirmed state.", "In rev-vdW-DF2 the program warned of: unconfirmed state."]}}]}, "the_modified_layer": {"about": "All in r²SCAN+rVV10, as means over each group. For the surface's own atoms, two numbers are the values before and after the modification. Bonds are judged by distance. A back bond joins two of the starting surface's atoms, other than H and terminal groups, and counts as broken once it's 25% longer or another atom has gone into it. ICOHP (more negative for a stronger covalent bond, and not a bond energy) and the bond order ICOBI come from our DFT code's own, still provisional projection, and compare only between bonds of the same elements. Bader's charges are left out where their basins are in doubt. Löwdin's depend on the projection, and show only trends.", "added_atoms": [{"atoms": "4 Cl, bonded to 3 Ru", "height_over_those_Å": 1.86, "Bader_charge_e": -0.45, "Löwdin_charge_e": -0.21, "Cl–Ru": {"length_Å": 2.466, "range_Å": [2.43, 2.56], "ICOHP_eV": -1.85, "ICOBI": 0.26}}, {"atoms": "2 Cl, bonded to 2 Ru", "height_over_those_Å": 1.98, "Bader_charge_e": -0.49, "Löwdin_charge_e": -0.29, "Cl–Ru": {"length_Å": 2.405, "ICOHP_eV": -2.38, "ICOBI": 0.35}}], "lowest_and_highest_added_atom_over_the_starting_top_Å": [1.67, 2.0], "mean_distance_to_the_nearest_like_added_atom_Å": {"Cl": 3.51}, "the_surface's_atoms": [{"atoms": "8 Ru, bonded to 1 Cl of the added atoms", "rise_Å": 0.01, "Bader_charge_e": [-0.04, 0.14], "change_of_Löwdin_charge_e": 0.11, "size_of_the_Hirshfeld_moment_μB": [0.38, 0.18], "back_bonds_an_atom": {"before": 9.0, "kept": 9.0}, "kept_back_bonds": {"to": "Ru", "length_Å": [2.635, 2.642], "ICOHP_eV": [-1.6, -1.54], "ICOBI": [0.359, 0.342]}}, {"atoms": "4 Ru, bonded to 2 Cl of the added atoms", "rise_Å": 0.09, "Bader_charge_e": [-0.04, 0.23], "change_of_Löwdin_charge_e": 0.14, "size_of_the_Hirshfeld_moment_μB": [0.75, 0.07], "back_bonds_an_atom": {"before": 8.0, "kept": 8.0}, "kept_back_bonds": {"to": "Ru", "length_Å": [2.627, 2.66], "ICOHP_eV": [-1.64, -1.47], "ICOBI": [0.386, 0.342]}}], "broken_back_bonds_in_the_cell": 0, "the_cell's_net_and_summed_absolute_moments_μB": {"before": [-0.0, 13.8], "after": [-0.0, 9.0], "note": "6.7 of that last sum lies on the held atoms at the slab's back, and not in the modified layer."}}, "levels_eV": {"work_function_before_and_after": {"r²SCAN+rVV10": [4.86, 5.09], "RPBE": [4.57, 4.85], "rev-vdW-DF2": [5.01, 5.16]}, "its_change": {"r²SCAN+rVV10": 0.23, "RPBE": 0.28, "rev-vdW-DF2": 0.14}}, "other_structures": {"others_that_r²SCAN+rVV10_relaxed_to_within_0.01_to_0.2_eV_a_cell": 4, "some_with_other_sites_or_bonds (which needn't be the next lowest)": [{"r²SCAN+rVV10_energy_above_this_one_eV_a_cell": 0.09, "added_atoms": "3 Cl bonded to 2 Ru; 3 Cl bonded to 3 Ru. Broken bonds of the surface's own: 0."}, {"r²SCAN+rVV10_energy_above_this_one_eV_a_cell": 1.57, "added_atoms": "3 Cl bonded to 2 Ru; 3 Cl bonded to 3 Ru. Broken bonds of the surface's own: 6. New ones: 2."}]}, "structure": {"about": "Relaxed in r²SCAN+rVV10, in Cartesian Å, and without its 32 deepest atoms.", "cell": [[10.788, 0.0, 0.0], [0.0, 8.504, 0.0], [0.0, 0.0, 27.0]], "added": ["Cl 9.44 7.10 11.64", "Cl 4.05 7.10 11.64", "Cl 4.05 2.01 11.36", "Cl 9.44 2.01 11.36", "Cl 6.74 4.51 11.30", "Cl 1.35 4.51 11.30"], "others": ["Ru 5.39 3.21 9.73", "Ru 10.78 3.21 9.73", "Ru 8.10 3.21 9.73", "Ru 2.70 3.21 9.73", "Ru 10.76 7.46 9.66", "Ru 5.36 7.46 9.66", "Ru 8.12 7.46 9.66", "Ru 2.73 7.46 9.66", "Ru 4.05 1.10 8.96", "Ru 9.44 1.10 8.96", "Ru 6.74 5.30 8.96", "Ru 1.35 5.30 8.96", "Ru 6.74 1.01 8.92", "Ru 1.35 1.01 8.92", "Ru 4.05 5.30 8.90", "Ru 9.44 5.30 8.90", "Ru 6.74 3.18 7.44", "Ru 1.35 3.18 7.44", "Ru 9.44 7.46 7.42", "Ru 4.05 7.46 7.42", "Ru 4.05 3.18 7.42", "Ru 9.44 3.18 7.42", "Ru 6.74 7.42 7.41", "Ru 1.35 7.42 7.41", "Ru 5.39 5.31 6.66", "Ru 10.79 5.31 6.66", "Ru 8.09 5.31 6.66", "Ru 2.70 5.31 6.66", "Ru 8.09 1.07 6.66", "Ru 2.69 1.07 6.66", "Ru 5.40 1.07 6.66", "Ru 0.00 1.07 6.66"]}, "notes_on_the_results": {"doubts": ["It's magnetic in r²SCAN+rVV10 (9.0 μB over all atoms) but hardly or not at all in RPBE, so that may be r²SCAN's known excess of magnetism.", "Of the starting surface: It's magnetic in r²SCAN+rVV10 (13.8 μB over all atoms) but hardly or not at all in RPBE, so that may be r²SCAN's known excess of magnetism."]}, "run_times": ["r²SCAN+rVV10 relaxation of the starting surface in our DFT code, with other functionals' single points (64 atoms): 5,924 s on 16 vCPUs (AMD EPYC).", "r²SCAN+rVV10 relaxations of a gas in our DFT code, with other functionals' single points, 7 runs (1 to 5 atoms): 29 to 2,336 s each on 8 vCPUs (AMD EPYC).", "relaxations with the treatment undone, on the learned potential PET-MAD-S (1.6): 34 s on 32 vCPUs (Intel Xeon 6975P-C).", "r²SCAN+rVV10 relaxations of the surfaces that products leave behind, in our DFT code, with other functionals' single points, 2 runs (63 to 69 atoms): 2,002 to 11,272 s each on 32 vCPUs (AMD EPYC).", "basin hopping on the learned potentials PET-MAD-XS and PET-MAD-S (1.6), 2 runs (70 atoms): 540 to 644 s each on 16 vCPUs (AMD EPYC).", "r²SCAN+rVV10 relaxations of a coverage's candidates in our DFT code, with other functionals' single points (70 atoms): 19,087 s on 32 vCPUs (AMD EPYC).", "relaxations with a learned potential, and not DFT, 3 runs (70 atoms): 2 s each on one shared H100."]}